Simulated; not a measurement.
{"formula": "La2MgAl", "space_group": "P4/mmm", "property": "relaxed structure and formation energy", "method": {"name": "r²SCAN", "program": "dft", "known_error": "On alloys and other crystals with few anions or none in our tests, it missed measured formation enthalpies by 0.05 eV per atom and volumes by 1.5% on average. Its competing phases and elements may have used any of our builds. Put on one zero, their energies agreed within 0.13 meV per atom in nine of ten, but about one magnetic run in fifty ended in another state."}, "notes": ["The hull is built from a list of measured and predicted phases of these elements, in the same method. Most of those were relaxed by a learned potential and then loosely by DFT, which in a few left the potential's cell as it was.", "The states at the Fermi level are averaged over about 0.1 eV.", "The formation energy is relative to double hcp La, hcp Mg and fcc Al."], "structure": {"cell": {"a": 3.847, "c": 8.009}, "sites": [["La", "2g", 0, 0, 0.2682], ["Mg", "1c", 0.5, 0.5, 0], ["Al", "1d", 0.5, 0.5, 0.5]], "relaxed_in": "r²SCAN", "before_relaxation": {"source": "a calculated one from the Alexandria database", "space_group": "P4/mmm", "cell": {"a": 3.823, "c": 7.994}, "sites": [["La", "2g", 0, 0, 0.2675], ["Mg", "1c", 0.5, 0.5, 0], ["Al", "1d", 0.5, 0.5, 0.5]]}}, "values": {"formation_energy_eV_per_atom": -0.258, "energy_above_hull_meV_per_atom": 38, "cohesive_energy_eV_per_atom": 3.55, "band_gap_eV": 0.0, "states_at_fermi_level_per_eV_per_atom": 0.89, "unenhanced_sommerfeld_coefficient_mJ_per_K2_per_mol_of_atoms": 2.1, "density_g_per_cm3": 4.61, "volume_Å3_per_atom": 29.63, "magnetic_order": "none", "dimensions_of_bonding": 3, "is_polar": false, "nearest_neighbours_Å": {"La–Al": 3.29, "La–Mg": 3.47}, "neighbours": {"La": "4 Al at 3.29 Å, 4 Mg at 3.47 Å and 5 La (1 at 3.71 and 4 at 3.85 Å)", "Mg": "8 La at 3.47 Å", "Al": "8 La at 3.29 Å [cube]"}, "shortest_distances_of_other_pairs_Å": {"Mg–Mg": 3.85, "Al–Al": 3.85}, "lowest_mixture_of_other_formulas": [{"formula": "LaAl", "space_group": "Cmcm", "share_of_atoms": 0.375, "formation_energy_eV_per_atom": -0.466, "structure_is_from": "the Materials Project"}, {"formula": "LaMg2", "space_group": "Fd-3m", "share_of_atoms": 0.375, "formation_energy_eV_per_atom": -0.15, "structure_is_from": "the Materials Project"}, {"formula": "La3Al", "space_group": "P6_3/mmc", "share_of_atoms": 0.25, "formation_energy_eV_per_atom": -0.259, "structure_is_from": "the Materials Project"}], "energy_above_that_mixture_meV_per_atom": 38}, "notes_on_the_results": {"notes": ["DFT reaches this structure both by itself and after a learned potential has taken the relaxation's first steps. No distortion of lower symmetry was looked for, except any that an order of spins or orbitals brings, so the crystal may be unstable against one.", "Another structure of this formula, one from the Materials Project in space group Fm-3m, lies 14 meV per atom below the crystal. That structure has a formation energy of −0.272 eV per atom and 29.4 Å³ per atom, and is listed with 4 atoms in its primitive cell. On its own mesh of k-points, that structure's gap is zero in r²SCAN.", "No lower state came from starting with parallel or opposed spins."]}, "run_times": {"relaxation_and_ground_state": ["The learned potential PET-MAD, first guess at the structure, which DFT may not use (4 atoms): 16 s on 4 vCPUs (AMD EPYC).", "r²SCAN single point, 13 runs: from 6 s (4 atoms, 294 k-points, light settings) to 20 s (8 atoms, 192 k-points, spin-polarised, light settings) on 4 vCPUs (AMD EPYC), summing to 2.2 min.", "r²SCAN relaxation, 3 runs (4 atoms): from 10 s (128 k-points, 3 steps) to 14 s (300 k-points, 6 steps) on 4 vCPUs (AMD EPYC), summing to 35 s.", "r²SCAN relaxation (4 atoms, 1,728 k-points, 5 steps): 12 s on 16 vCPUs (AMD EPYC).", "r²SCAN single point with band energies (4 atoms, 384 k-points, bands at 186 k-points): 12 s on 4 vCPUs (AMD EPYC).", "Together these used 16 vCPU-minutes."]}}